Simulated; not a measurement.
{"formula": "Cs3Sr2Br2Cl5", "space_group": "I4/mmm", "property": "orbital make-up of the electronic states", "method": {"name": "r²SCAN+rVV10, with Löwdin's projections of the states", "program": "our DFT code", "known_error": "In our tests on 61 crystals, our DFT code and VASP agreed within 0.05 eV on a centre and 1 point on a share nine times in ten, but another choice of orbitals often changes a share by 10 to 60% of itself, and typically moves a centre by 0.1 eV, or by 0.3 for an early metal's d and 0.7 for a metal's p."}, "notes": ["Our DFT code projects the states on free atoms' orbitals, made orthogonal by Löwdin's method, and our own script averages over energy, so counts and shares are approximate.", "A shell's centre is the mean energy of the middle 80% of its filled states, over all its element's atoms, and its marks are the means around their 10% and 90% points. Its count includes its share of the bonds, so a formally empty shell has one too.", "Energies are from the valence-band top, and states are counted down to −17 eV. A shell may have gaps between its marks, so its centre is a mean and needn't be a level. Weight in a distant band can pull a mark far out, and the centre too.", "The shares of the highest filled and the lowest empty state are means over any states that are degenerate with them. Those within 0.3 eV can differ, since a flatter band nearby can outweigh that state.", "The empty d shell of Sr is projected on for the shares, and not for the counts.", "The empty d shell of Cs isn't projected on, so the other atoms' shares take in part of that weight.", "The d shell of Sr is wide enough to take in part of the neighbours' states, so its weight in the filled states can be too high.", "These states are calculated without spin–orbit coupling, which would split Br 4p and Cs 5p.", "The remaining notes are on the crystal's structure and ground state.", "The gap of a halide in r²SCAN+rVV10 is typically 25 to 35% too narrow, by our tests."], "caution": "Some of these results are doubtful; see the notes after them.", "values": {"filled_shells": {"Cs 5p": {"electrons_per_atom": 6.0, "centre_eV": -6.39, "lower_mark_eV": -6.5, "upper_mark_eV": -6.3}, "Br 4p": {"electrons_per_atom": 5.8, "centre_eV": -0.25, "lower_mark_eV": -0.7, "upper_mark_eV": -0.1}, "Cl 3p": {"electrons_per_atom": 5.8, "centre_eV": -1.34, "lower_mark_eV": -2.0, "upper_mark_eV": -0.7}}, "shares_within_0.3_eV_of_the_valence_band_top_percent": {"Br 4p": 89, "Cl 3p": 7, "Sr 4d": 2, "the rest": 2}, "shares_within_0.3_eV_of_the_conduction_band_bottom_percent": {"Cl 3p": 1, "Br 4p": 1, "the rest": 98}, "shares_of_the_highest_filled_state_percent": {"Br 4p": 90, "Cl 3p": 8, "Sr 4d": 1, "the rest": 1}, "shares_of_the_lowest_empty_state_percent": {"the rest": 100}}, "structure": {"cell": {"a": 5.602, "c": 29.102}, "sites": [["Cs", "2a", 0, 0, 0], ["Cs", "4e", 0, 0, 0.1788], ["Sr", "4e", 0, 0, 0.4027], ["Br", "4e", 0, 0, 0.3002], ["Cl", "2b", 0, 0, 0.5], ["Cl", "8g", 0, 0.5, 0.0931]], "relaxed_in": "r²SCAN+rVV10", "starting_structure": "a calculated one from the Alexandria database"}, "ground_state": {"method": "r²SCAN+rVV10", "program": "our DFT code", "energy_above_hull_meV_per_atom": 34, "magnetic_order": "none"}, "notes_on_the_results": {"notes": ["The highest energy at which Cs 5p holds most of the states is −6.27 eV, and the next band begins 3.70 eV above that.", "The rest of the states lies in shells that aren't named, such as most elements' outer s, or in no orbital, as between the atoms. At the conduction-band bottom it is so large that the named shells are a poor description. Most metals' empty p shells aren't projected on, so their neighbours' counts and shares take in part of that weight."]}, "run_times": {"this_property": ["Our DFT code, r²SCAN+rVV10 single point with density of states, 2 runs (12 atoms, 5×5×5 k-mesh, 10×10×10 k-mesh for the density of states): 19 to 23 s each on 16 vCPUs (AMD EPYC).", "Of these, the runs added for the analysis of the shells (methods run: r²SCAN+rVV10) used 5.1 vCPU-minutes.", "Of these, the runs added for the analysis of the band edges (methods run: r²SCAN+rVV10) used 6.1 vCPU-minutes.", "A calculation may also rest on runs that weren't added for it."]}}